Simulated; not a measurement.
{"formula": "CaLa2Co", "space_group": "R3m", "property": "orbital make-up of the electronic states", "method": {"name": "r²SCAN, with Löwdin's projections of the states", "program": "our DFT code", "known_error": "In our tests on 61 crystals, our DFT code and VASP agreed within 0.05 eV on a centre and 1 point on a share nine times in ten, but another choice of orbitals often changes a share by 10 to 60% of itself, and typically moves a centre by 0.1 eV, or by 0.3 for an early metal's d and 0.7 for a metal's p."}, "notes": ["Our DFT code projects the states on free atoms' orbitals, made orthogonal by Löwdin's method, and our own script averages over energy, so counts and shares are approximate.", "The remaining notes are on the crystal's structure and ground state.", "r²SCAN puts the magnetic metals Cr, Fe and Co too low in energy beside many of their compounds, so one that has been made can seem unstable, most of all where that element is among its competing phases."], "caution": "The crystal's structure or ground state is in some doubt; see the notes after the results.", "structure": {"cell": {"a": 4.025, "c": 29.563}, "sites": [["Ca", "3a", 0, 0, 0], ["La", "3a", 0, 0, 0.2185], ["La", "3a", 0, 0, 0.4515], ["Co", "3a", 0, 0, 0.8358]], "relaxed_in": "r²SCAN", "starting_structure": "a calculated one from the Alexandria database"}, "values": {"filled_shells": null, "shares_at_the_fermi_level_percent": null}, "ground_state": {"method": "r²SCAN", "program": "our DFT code", "energy_above_hull_meV_per_atom": 82, "magnetic_order": "ferromagnetic", "kind_of_order_is_decided_in_this_method": false}, "notes_on_the_results": {"notes": ["A run for this analysis departs from the ground state's: a moment differs by 0.16 μB. So one of the two isn't converged, or they are in different states. For that reason its figures, which follow, don't count as the crystal's values. Filled states per atom, of the shells that this analysis covers, with their centre, and in brackets their mean energies around the 10% and the 90% mark: La 5d, 2.3 electrons at −1.57 eV (−2.47 to −0.27); La 4f, 0.2 electrons at −1.36 eV (−2.22 to −0.28); Co 3d, 8.0 electrons at −1.57 eV (−2.20 to −1.13). Energies are from the Fermi level, and states are counted down to −12 eV, or −17 for La 5d. A shell may have gaps between its marks, and a little weight in a distant band can pull either one far out. The d shell of La is wide enough to take in part of its neighbours' states, so its count can be too high. The f shell of La is empty in the free atom, so what is counted in it is mixed in from other states, and depends much on the projection.", "A run for this analysis departs from the ground state's: a moment differs by 0.16 μB. So one of the two isn't converged, or they are in different states. For that reason its figures, which follow, don't count as the crystal's values. States at the Fermi level, per eV and per atom of each element: Ca 3d 0.645, La 5d 0.770, La 4f 0.063 and Co 3d 0.180. So the states there are 20% Ca 3d, 47% La 5d, 4% La 4f, 5% Co 3d and 24% in other orbitals. The d shells of Ca and La are wide enough to take in part of their neighbours' states, so their shares can be too high. The f shell of La is empty in the free atom, so its share depends much on the projection. All the states, of both spins, per eV and atom: 0.823 at the Fermi level. Below it they average 0.852 over 0.3 eV and 1.198 over 1.5 eV, and above it 0.987 and 1.471. Within 1.5 eV of the Fermi level, and averaged over about 0.1 eV, that density is highest (2.80) at −1.35 eV, and stays above half of that from −1.93 to −1.12 eV, which reaches beyond those 1.5 eV. It is lowest (0.66) at −0.85 eV.", "The remaining notes are on the crystal's structure and ground state.", "The magnetic order is undecided, since a rougher run with opposed spins, which are slight within the atomic spheres, ended near or below parallel spins and wasn't followed up. DFT often gives a metal weak moments that the real one lacks, so this one's may not be real."]}, "run_times": {"this_property": ["Our DFT code, r²SCAN single point with density of states, 6 runs (4 atoms, 19×19×19 k-mesh for the density of states, spin-polarised): from 2.6 min (10×10×10 k-mesh) to 6.5 min (16×16×16 k-mesh) on 16 vCPUs (AMD EPYC), summing to 23 min.", "Of these, the runs added for the analysis of the shells (methods run: r²SCAN) used 3.2 vCPU-hours.", "Of these, the runs added for the analysis of the Fermi level (methods run: r²SCAN) used 2.9 vCPU-hours.", "A calculation may also rest on runs that weren't added for it."]}}